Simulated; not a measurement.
{"formula": "RbTl2ErBr6", "space_group": "R3", "property": "band gap", "method": {"name": "HSE06, without phonons or spin–orbit coupling, but for the values that name the coupling", "program": "Our DFT code (and our DFT code for the ground state's spin–orbit coupling)", "known_error": "In our tests on ten halides of Tl or Pb, HSE06 without spin–orbit coupling missed the measured gap by 0.3 eV on average, either way."}, "notes": ["HSE06's band edges were sought on its k-mesh, at points where the ground state's bands lie at or near their edges, and where its own levels pointed to a narrower gap. So a place that symmetry doesn't fix is usually taken from those bands, and is only rough.", "Real 4f levels can lie within the gap, and absorb light below it.", "In our tests on five halides of Tl or Pb, HSE06's gap with the coupling was 0.4 to 1.0 eV narrower than the measured one.", "Coordinates of k are in the reciprocal axes of the conventional cell.", "The remaining notes are on the crystal's structure and ground state.", "Er is calculated as trivalent, with its 4f electrons held in the core, so their moment and levels are left out. Its PAW file is pslibrary's, regenerated with an added f projector that was set by agreement with VASP."], "caution": "The crystal's structure or ground state is in some doubt; see the notes after the results.", "values": {"band_gap_eV": 4.83, "gap_type": "indirect", "valence_top_at": "Γ", "conduction_bottom_at": "near k = (0.15, 0.36, 0.9)", "least_direct_gap_eV": 4.99, "least_direct_gap_at": "near k = (0.14, 0.2, 1.26)", "band_gap_with_spin_orbit_eV": 4.38, "least_direct_gap_with_spin_orbit_eV": 4.48}, "structure": {"cell": {"a": 8.211, "c": 19.184}, "sites": [["Rb", "3a", 0, 0, 0], ["Tl", "3a", 0, 0, 0.2155], ["Tl", "3a", 0, 0, 0.7353], ["Er", "3a", 0, 0, 0.5151], ["Br", "9b", 0.0016, 0.7356, 0.6052], ["Br", "9b", 0.0766, 0.3628, 0.105]], "relaxed_in": "r²SCAN+rVV10", "starting_structure": "a calculated one from the Alexandria database"}, "ground_state": {"method": "r²SCAN+rVV10", "program": "Our DFT code, and our DFT code for spin–orbit coupling", "energy_above_hull_meV_per_atom": 38, "band_gap_eV": 4.29, "band_gap_with_spin_orbit_eV": 3.84, "magnetic_order_without_4f_moments": "none"}, "notes_on_the_results": {"notes": ["The gap with spin–orbit coupling is HSE06's, less the 0.45 eV that the coupling takes from the gap in r²SCAN+rVV10 on this structure. That is only an estimate. The least direct gap with it is estimated in the same way. HSE06 itself wasn't run with the coupling, which the build that ran it can't add with 4f electrons in the core.", "The remaining notes are on the crystal's structure and ground state.", "The crystal's relaxation moved far from the starting structure.", "The earlier builds can't add it with PAW files that hold 4f electrons in the core. The two runs' gaps are 3.84 eV with the coupling and 4.29 eV without it, and the gap that is given adds that change to the ground state's own."]}, "run_times": {"this_property": ["Our DFT code, HSE06 single point with band energies (10 atoms, 16 k-points, bands at 4 k-points): 87 s on 16 vCPUs (Intel Xeon)."]}}